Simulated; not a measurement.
{"formula": "Nd2Re3B6", "space_group": "C2/c", "property": "Bader charges", "method": {"name": "r²SCAN, with Bader's analysis of the density", "program": "our DFT code", "known_error": "In our tests on ten compounds of lanthanides with 4f in the core, our DFT code's charge on the lanthanide was 0.03 to 0.08 e higher than VASP's, and no other element's differed by more."}, "notes": ["Sites are numbered by element in the order of the structure's list, and are given only where an element's atoms differ by 0.05 e or more.", "A Bader charge is not an oxidation state: in a salt it's usually smaller, and in an alloy it also counts how the atoms share the space.", "Our own script averages the atoms' charges, and gives any maximum of the density on a bond between two like atoms of a non-metal or metalloid to those atoms.", "Electrons between the atoms, as in an electride, count as an atom's unless the density has a maximum there.", "The values leave out spin–orbit coupling.", "The remaining notes are on the crystal's structure and ground state.", "Nd is calculated as trivalent, with its 4f electrons held in the core, so their moment and levels are left out. Its PAW file is pslibrary's, regenerated with an added f projector that was set by agreement with VASP.", "The ground state's values with spin–orbit coupling are our DFT code's without it, plus the changes that VASP finds in r²SCAN, since our DFT code can't add it with our PAW files that hold 4f electrons in the core."], "values": {"mean_charges_e": {"Nd": 1.52, "Re": 0.17, "B": -0.59}, "charges_of_unlike_sites_e": {"B1": -0.47, "B2": -0.64, "B3": -0.67}, "mean_basin_volumes_Å3": {"Nd": 16.9, "Re": 16.1, "B": 9.1}}, "structure": {"cell": {"a": 6.8, "b": 10.61, "c": 7.592, "beta": 91.02}, "sites": [["Nd", "8f", 0.2324, 0.1741, 0.1741], ["Re", "4e", 0, 0.9161, 0.25], ["Re", "8f", 0.1026, 0.408, 0.4123], ["B", "8f", 0.1051, 0.0453, 0.4669], ["B", "8f", 0.1283, 0.2134, 0.5205], ["B", "8f", 0.1972, 0.4543, 0.1322]], "relaxed_in": "r²SCAN", "starting_structure": "a calculated one from the Materials Project"}, "ground_state": {"method": "r²SCAN", "program": "our DFT code", "energy_above_hull_meV_per_atom": 0, "magnetic_order_without_4f_moments": "none"}, "run_times": {"this_property": ["Our DFT code, r²SCAN single point with Bader charges (22 atoms, 360 k-points): 39 s on 16 vCPUs (AMD EPYC)."]}}